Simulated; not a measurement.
{"formula": "BaTe3S6", "space_group": "Cmc2_1", "property": "band gap under pressure", "method": {"name": "r²SCAN+rVV10, from cells of slightly less and more volume with the shape and atoms relaxed, at 0 K", "program": "dft", "known_error": "In our tests of r²SCAN on nine mostly stiff crystals without moments, the gap's dE/d ln V was on average 1.0 eV from the measured one and its dE/dP 7 meV per GPa, though a soft crystal's error per GPa can be many times that."}, "notes": ["The slopes leave out spin–orbit coupling, which can change them.", "The remaining notes are on the crystal's structure and ground state.", "Without spin–orbit coupling, a narrow gap in r²SCAN+rVV10 of a compound of Sb, Te, Hg or Tl can be too wide as well as too narrow.", "With spin–orbit coupling a gap in r²SCAN+rVV10 is usually too narrow, so it needn't be nearer the real one than the gap without."], "caution": "Some of these results are doubtful; see the notes after them.", "structure": {"cell": {"a": 10.382, "b": 14.896, "c": 7.028}, "sites": [["Ba", "4a", 0, 0.2302, 0], ["Te", "4a", 0, 0.0494, 0.3922], ["Te", "8b", 0.1697, 0.4245, 0.6706], ["S", "4a", 0, 0.3191, 0.5324], ["S", "4a", 0, 0.4393, 0.9511], ["S", "8b", 0.1717, 0.0639, 0.85], ["S", "8b", 0.2163, 0.1906, 0.3269]], "relaxed_in": "r²SCAN+rVV10", "starting_structure": "a calculated one from the Alexandria database"}, "values": {"gap_slope_with_pressure_meV_per_GPa": -69.5, "gap_slope_with_log_volume_eV": 1.6, "least_direct_gap_slope_with_log_volume_eV": 1.16, "hydrostatic_bulk_modulus_GPa": 23.0}, "ground_state": {"method": "r²SCAN+rVV10", "program": "dft", "energy_above_hull_meV_per_atom": 67, "band_gap_eV": 0.69, "band_gap_with_spin_orbit_eV": 0.59, "magnetic_order": "none"}, "notes_on_the_results": {"notes": ["With 2% less and more volume (steps of 0.02 in ln V), and the shape and atoms relaxed, the pressure changes by +0.50 and −0.42 GPa, which is a bulk modulus of 23.0 GPa. Each 1% of volume changes a by 0.10%, b by 0.34% and c by 0.56%.", "The r²SCAN+rVV10 gap changes by −31 meV when squeezed and by +33 meV when stretched, so dE/d ln V is 1.60 eV and dE/dP is −69.5 meV per GPa.", "The least direct gap changes by −24 meV when squeezed and by +22 meV when stretched, so its dE/d ln V is 1.16 eV and its dE/dP is −50.4 meV per GPa.", "Its elastic constants didn't settle whether the structure is mechanically stable, and these results are for it with its symmetry kept."]}, "run_times": {"this_property": ["r²SCAN+rVV10 relaxation in a fixed cell, 8 runs (20 atoms, 72 k-points): from 28 s (5 steps) to 47 s (7 steps) on 16 vCPUs (AMD EPYC), summing to 4.9 min.", "r²SCAN+rVV10 single point with band energies, 3 runs (20 atoms, 54 k-points): from 17 s to 19 s (both of those: bands at 34 k-points) on 16 vCPUs (AMD EPYC), summing to 54 s.", "Together these used 93 vCPU-minutes."]}}